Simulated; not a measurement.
{"formula": "BaPaTaO6", "space_group": "P-31c", "property": "refractive index and optical absorption", "method": {"name": "r²SCAN with spin–orbit coupling, by independent particles, with the shift that would give HSE06's gap without the coupling, and without excitons, local fields or phonons", "program": "dft", "known_error": "In our tests it missed 15 measured gaps of compounds of Tl, Pb or Bi by 0.4 eV on average, mostly too low, and eight refractive indices were 4% too high."}, "notes": ["Each transition is smeared by 0.1 eV, which limits how well an onset is placed.", "r²SCAN misplaces the f levels of Pa, so the transitions from or to them are unreliable.", "The remaining notes are on the crystal's structure and ground state.", "Few compounds of Pa have been made, so a missing competing phase is likelier than usual.", "Where empty 5f levels set the gap, that in r²SCAN can be far narrower than a hybrid functional's, and we haven't tested it against measurement.", "With spin–orbit coupling a gap in r²SCAN is usually too narrow, so it needn't be nearer the real one than the gap without."], "structure": {"cell": {"a": 5.678, "c": 11.064}, "sites": [["Ba", "2b", 0, 0, 0], ["Pa", "2c", "1/3", "2/3", 0.25], ["Ta", "2d", "2/3", "1/3", 0.25], ["O", "12i", 0.0232, 0.3944, 0.6503]], "relaxed_in": "r²SCAN", "starting_structure": "a calculated one from the Alexandria database"}, "values": {"refractive_index_at_long_wavelengths": 1.89, "electronic_permittivity": 3.59, "refractive_index_at_589_nm": 1.93, "refractive_index_at_589_nm_by_polarisation": {"across c": 1.97, "along c": 1.83}, "birefringence_at_long_wavelengths": 0.13, "birefringence_at_589_nm": 0.142, "abbe_number": 39, "onset_of_direct_absorption_at_1_per_μm_eV": 5.22, "onset_above_band_gap_eV": 0.21, "onset_of_direct_absorption_at_10_per_μm_eV": 5.89, "direct_absorption_at_589_nm_per_μm": 0, "efficiency_of_an_ideal_solar_cell_0.5_μm_thick_by_direct_absorption_percent": 0.0}, "ground_state": {"method": "r²SCAN", "program": "dft", "energy_above_hull_meV_per_atom": 56, "magnetic_order": "none"}, "notes_on_the_results": {"notes": ["Every transition is moved up by 1.52 eV, which without the coupling would make the least direct gap 5.40 eV, as in HSE06. The coupling narrows r²SCAN's least direct gap by 0.33 eV, to 3.55 eV, which the shift makes 5.07 eV. It narrows r²SCAN's band gap by 0.31 eV, and the same change turns the 5.32 eV in HSE06 into 5.01 eV.", "Some polarisation reaches 1 per μm at 5.17 eV, and at 5.38 eV all of them do, a spread of 0.21 eV. By axis, it is first reached at 5.17 eV across c and 5.38 eV along c.", "Up to 12 eV, the mean ε₂, smoothed by 0.1 eV, has peaks of 4.3 at 6.8 eV, 4.1 at 7.6 eV and 4.1 at 11.1 eV.", "Without the coupling, by the same functional and shift, absorption would reach 1 per μm at 5.54 eV, which is 0.22 eV above its band gap of 5.32 eV; the index at 589 nm would be 1.93; the Abbe number would be 38.5; a film's efficiency would be 0.0%."]}, "run_times": {"this_property": ["HSE06 single point with band energies (18 atoms, 32 k-points, bands at 1 k-point): 56 s on 16 vCPUs (Intel Xeon).", "r²SCAN+SOC single point with band energies (18 atoms, 32 k-points, with a search for the band edges over many further k-points): 19 s on 16 vCPUs (Intel Xeon).", "r²SCAN+SOC single point with independent-particle optics (18 atoms, 48 k-points, 3,072-point k-mesh for the optics, 214 empty bands): 53 min on 32 vCPUs (Intel Xeon).", "r²SCAN single point with independent-particle optics (18 atoms, 48 k-points, 3,072-point k-mesh for the optics, 179 bands): 1.8 min on 16 vCPUs (Intel Xeon).", "r²SCAN single point with independent-particle optics (18 atoms, 75 k-points, 179 bands, k·p interpolation between the k-points): 2.3 min on 4 vCPUs (Intel Xeon).", "Together these used 29 vCPU-hours."]}}